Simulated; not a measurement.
{"formula": "Hf2PS2", "space_group": "R-3m", "property": "one free layer's structure and bands, and the energy to peel it off the crystal", "method": {"name": "r²SCAN+rVV10", "program": "dft", "known_error": "In our tests its exfoliation energies lay within the wide scatter of measurements for three crystals and 35% under the one measurement for a fourth, and of gapless layers only graphene has been compared, whose work function it put 0.3 eV too low."}, "notes": ["The layer's values leave out spin–orbit coupling.", "The shortest contact between the crystal's layers is S–S.", "The layer was relaxed with about 14 Å of vacuum between its images, keeping its symmetry, and wasn't tested for distortions or unstable vibrations. Its cell is converged to about 0.3% by its stress, with any steps made between relaxations in fixed cells.", "The space group and the ground state are the bulk crystal's, as are the sizes of the errors in the later notes, though their warnings about the method hold for the layer too."], "structure": {"free_layer": {"layer_group_in_its_standard_setting": "p-3m1", "cell": {"a": 3.636, "b": 3.636, "gamma": 120.0}, "columns": ["element", "x", "y", "height_Å"], "atoms": [["Hf", 0.6667, 0.3333, -1.547], ["Hf", 0.3333, 0.6667, 1.547], ["P", 0.0, 0.0, 0.0], ["S", 0.3333, 0.6667, -2.977], ["S", 0.6667, 0.3333, 2.977]], "relaxed_in": "r²SCAN+rVV10"}, "bulk_crystal": {"cell": {"a": 3.636, "c": 26.733}, "sites": [["Hf", "6c", 0, 0, 0.3911], ["P", "3a", 0, 0, 0], ["S", "6c", 0, 0, 0.222]], "relaxed_in": "r²SCAN+rVV10", "starting_structure": "a calculated one from the Alexandria database"}}, "values": {"exfoliation_energy_meV_per_Å2": 20.8, "exfoliation_energy_meV_per_atom": 48, "layer_band_gap_eV": 0.0, "layer_states_at_fermi_level_per_eV_per_atom": 0.26, "layer_work_function_eV": 5.36, "layer_magnetic_order": "none", "layer_thickness_between_outermost_nuclei_Å": 5.95, "layer_strain_when_freed_percent": 0.0, "layer_spacing_in_the_crystal_Å": 8.91, "shortest_contact_between_layers_Å": 3.63}, "ground_state": {"method": "r²SCAN+rVV10", "program": "dft", "energy_above_hull_meV_per_atom": 37, "magnetic_order": "none"}, "run_times": {"this_property": ["r²SCAN+rVV10 single point, 8 runs (5 atoms): from 8 s (225 k-points, cell with vacuum) to 26 s (1,800 k-points) on 4 vCPUs (AMD EPYC), summing to 1.9 min.", "r²SCAN+rVV10 single point (5 atoms, 1,800 k-points): 19 s on 16 vCPUs (AMD EPYC).", "r²SCAN+rVV10 relaxation in a fixed cell (5 atoms, 225 k-points, cell with vacuum, 3 steps): 5 s on 16 vCPUs (AMD EPYC).", "r²SCAN+rVV10 single point with band energies (5 atoms, 225 k-points, bands at 115 k-points, cell with vacuum): 8 s on 16 vCPUs (AMD EPYC).", "Together these used 16 vCPU-minutes."]}}